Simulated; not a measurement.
{"formula": "V2Mn3Al3", "space_group": "Immm", "property": "relaxed structure and formation energy", "method": {"name": "r²SCAN", "program": "dft", "known_error": "On magnetic metals in our tests, it missed measured formation enthalpies by 0.08 eV per atom and volumes by 2% on average. Its competing phases and elements may have used any of our builds. Put on one zero, their energies agreed within 0.13 meV per atom in nine of ten, but about one magnetic run in fifty ended in another state."}, "notes": ["A learned potential took the relaxation's first steps, and DFT finished it. No distortion of lower symmetry was looked for, except any that an order of spins or orbitals brings, so the crystal may be unstable against one.", "The hull is built from a list of measured and predicted phases of these elements, in the same method. Most of those were relaxed by a learned potential and then loosely by DFT, which in a few left the potential's cell as it was.", "In our tests the cohesive energies of 22 transition metals missed by 0.4 eV per atom on average, and a compound carries its elements' errors in proportion.", "The states at the Fermi level are averaged over about 0.1 eV.", "A label such as Mn1 counts that element's sites, in the structure's order.", "The formation energy is relative to bcc V, antiferromagnetic δ-Mn (lower in r²SCAN than its usual form) and fcc Al.", "Our list of phases has no other structure of this formula, so none was compared.", "r²SCAN can give a metal moments that are too large, or that the real one lacks, and can choose the wrong order.", "r²SCAN's large moments on Mn made several metals' volumes over 5% too large in our tests."], "values": {"formation_energy_eV_per_atom": -0.324, "energy_above_hull_meV_per_atom": 30, "cohesive_energy_eV_per_atom": 4.05, "band_gap_eV": 0.0, "states_at_fermi_level_per_eV_per_atom": 0.42, "unenhanced_sommerfeld_coefficient_mJ_per_K2_per_mol_of_atoms": 0.99, "density_g_per_cm3": 5.23, "volume_Å3_per_atom": 13.79, "magnetic_order": "antiferromagnetic", "kind_of_order_is_decided_in_this_method": true, "net_moment_μB_per_formula_unit": 0.0, "dimensions_of_bonding": 3, "is_polar": false, "nearest_neighbours_Å": {"V–Mn": 2.55, "Mn–Al": 2.62}, "neighbours": {"V": "4 Mn (2 at 2.55 and 2 at 3.00 Å), 6 V (4 at 2.63 and 2 at 3.24 Å) and 4 Al (2 at 2.67 and 2 at 2.82 Å)", "Mn1": "8 Al (4 at 2.62 and 4 at 2.65 Å) and 4 Mn at 2.92 Å", "Mn2": "4 V (2 at 2.55 and 2 at 3.00 Å), 6 Al at 2.62 Å and 2 Mn at 2.92 Å", "Al1": "8 Mn at 2.62 Å and 4 Al at 2.95 Å", "Al2": "6 Mn (4 at 2.62 and 2 at 2.65 Å), 4 V (2 at 2.67 and 2 at 2.82 Å) and 2 Al at 2.95 Å"}, "lowest_mixture_of_other_formulas": [{"formula": "Mn2VAl", "space_group": "Fm-3m", "share_of_atoms": 0.75, "formation_energy_eV_per_atom": -0.359, "structure_is_from": "the Materials Project"}, {"formula": "VAl3", "space_group": "I4/mmm", "share_of_atoms": 0.25, "formation_energy_eV_per_atom": -0.336, "structure_is_from": "the Materials Project"}], "energy_above_that_mixture_meV_per_atom": 30}, "structure": {"cell": {"a": 3.235, "b": 4.128, "c": 16.518}, "sites": [["V", "4i", 0, 0, 0.2562], ["Mn", "2a", 0, 0, 0], ["Mn", "4j", 0.5, 0, 0.3753], ["Al", "2c", 0.5, 0.5, 0], ["Al", "4j", 0.5, 0, 0.1274]], "relaxed_in": "r²SCAN", "before_relaxation": {"source": "a calculated one from the Alexandria database", "space_group": "Immm", "cell": {"a": 2.974, "b": 4.206, "c": 16.504}, "sites": [["V", "4i", 0, 0, 0.262], ["Mn", "2a", 0, 0, 0], ["Mn", "4j", 0.5, 0, 0.3737], ["Al", "2c", 0.5, 0.5, 0], ["Al", "4j", 0.5, 0, 0.1266]]}}, "run_times": {"relaxation_and_ground_state": ["The learned potential PET-OMat, first guess at the structure, which DFT may not use (8 atoms): 8 s on 4 vCPUs (AMD EPYC).", "r²SCAN single point, 7 runs (8 atoms, spin-polarised): from 24 s (80 k-points) to 49 s (400 k-points, light settings) on 4 vCPUs (AMD EPYC), summing to 4.0 min.", "r²SCAN relaxation, 10 runs (spin-polarised): from 9 s (8 atoms, 400 k-points, 2 steps) to 38 s (16 atoms, 480 k-points, 6 steps) on 16 vCPUs (AMD EPYC), summing to 3.5 min.", "r²SCAN single point, 12 runs (8 atoms, light settings): from 8 s (336 k-points) to 20 s (336 k-points, spin-polarised) on 4 vCPUs (AMD EPYC), summing to 2.8 min.", "r²SCAN single point, 17 runs (spin-polarised): from 9 s (16 atoms, 200 k-points, light settings) to 34 s (16 atoms, 240 k-points, light settings) on 16 vCPUs, summing to 4.3 min.", "r²SCAN single point with band energies (16 atoms, 480 k-points, bands at 210 k-points, spin-polarised): 27 s on 16 vCPUs (AMD EPYC).", "Together these used 2.7 vCPU-hours."]}}